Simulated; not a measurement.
{"material": "amorphous Ca₀.₈B₀.₂O₁.₁ on GaN", "family": "amorphous insulators on GaN and silicon carbide", "design": {"channel": "GaN", "host": "Ca", "guest": "B", "share": 0.2, "nitrogen": 0}, "what": "one cell of amorphous Ca₀.₈B₀.₂O₁.₁", "formula": "Ca48B12O66", "method": "Quenched from the melt with the learned potential PET-MAD, which also gave the vibrations, and relaxed with its cell in r²SCAN (our DFT code). The gap with vibrations is from one snapshot, so its difference from the gap at rest is noisy. A gap is at Γ. It passes over one filled level for every 20 anions, and up to as many empty ones that are spread over fewer than ten atoms. The optical permittivity is from r²SCAN in VASP.", "check_against_measurements": {"summary": "Barriers for holes were compared with 18 photoemission values from three groups, mostly of simple oxides on GaN. A change of insulator within one group's values was 0.63 eV off, against 1.03 eV for predicting no change, but among the metal oxides alone it was hardly better than predicting no change. Barriers for electrons failed the same check (1.6 eV off, no better than no change), and oxynitrides, the interface's own dipole and the other properties are unchecked.", "properties": {"barrier for holes": {"bar": "missed, with an error in a change of 0.63 eV, where 0.5 was allowed and predicting no change gives 1.03", "least_change_taken_as_resolved": "0.65 eV"}}, "failed": {"barrier for electrons": "an error in a change of 1.63 eV, against a bar of 0.50 and 1.60 for predicting no change"}}, "known_limit": "Against 12 measured cases on GaN and SiC, ten of this method's conduction edges were within about 0.8 eV, as often high as low. MgO's was about 3 eV too low, and that of an oxide of Al and Ti 1.5 eV too high. So a change in the barrier for electrons between insulators was no better than predicting none.", "caveats": ["By our own rule, a cell is partly crystallised if its cations' strongest Bragg peak is over half a perfect crystal's. Glassy ones have 0.15 to 0.4 of it, and some lie between.", "The hybrid's gaps of these glasses can miss those of real films by about 2 eV either way. Silica's is 9.9 eV against a measured 8.9 (Afanas'ev and Stesmans, 2000), and MgO's barriers on GaN are 2.3 eV for holes and 0.1 for electrons, against a measured 1.2 and 2.8 (Supardan and colleagues, 2019)."], "quench_ps": 13.8, "partly_crystallised": false, "density_g_cm3": 2.703, "optical_permittivity_zz": 2.908, "gap_ev": {"r2scan": 3.096, "hse06": 3.998, "dielectric_dependent_pbe0": 5.509, "dielectric_dependent_pbe0_with_vibrations": 5.302}, "cations": {"B": {"anions_around": 3.0, "median_bond_angstrom": 1.382}, "Ca": {"anions_around": 5.438, "median_bond_angstrom": 2.36}}, "largest_force_left_ev_angstrom": 0.029, "structure_from_learned_potential": {"lattice_angstrom": [[12.467, 0.0, 0.0], [0.0, 12.467, 0.0], [0.0, 0.0, 12.467]], "sites_fractional": [["B", 0.3708, 0.8255, 0.0152], ["Ca", 0.9861, 0.0768, 0.1696], ["O", 0.8784, 0.3573, 0.5345], ["O", 0.8879, 0.1691, 0.5573], ["Ca", 0.7885, 0.8757, 0.7377], ["B", 0.3922, 0.5453, 0.6803], ["O", 0.0016, 0.2439, 0.276], ["Ca", 0.6035, 0.466, 0.8256], ["Ca", 0.3115, 0.426, 0.171], ["O", 0.8061, 0.4282, 0.0893], ["O", 0.6627, 0.4565, 0.6261], ["O", 0.6111, 0.2141, 0.6439], ["Ca", 0.6076, 0.7624, 0.3236], ["O", 0.331, 0.2661, 0.6273], ["B", 0.8452, 0.2551, 0.5033], ["O", 0.2824, 0.5312, 0.3325], ["B", 0.9108, 0.7242, 0.6028], ["O", 0.2292, 0.3485, 0.8625], ["Ca", 0.513, 0.3595, 0.6048], ["Ca", 0.837, 0.0301, 0.953], ["O", 0.0904, 0.6663, 0.195], ["O", 0.1457, 0.4133, 0.4928], ["Ca", 0.6435, 0.6305, 0.5948], ["O", 0.7956, 0.7695, 0.2686], ["O", 0.4789, 0.8066, 0.9988], ["O", 0.2459, 0.766, 0.5276], ["O", 0.3528, 0.344, 0.0054], ["Ca", 0.0645, 0.2437, 0.4656], ["Ca", 0.4123, 0.2843, 0.837], ["Ca", 0.1496, 0.9191, 0.0082], ["Ca", 0.2315, 0.5881, 0.5013], ["Ca", 0.4698, 0.5404, 0.347], ["O", 0.6443, 0.3151, 0.2258], ["O", 0.848, 0.4997, 0.3135], ["O", 0.0272, 0.9374, 0.3046], ["B", 0.5788, 0.8985, 0.6985], ["Ca", 0.069, 0.905, 0.7619], ["Ca", 0.4969, 0.6479, 0.0938], ["O", 0.0512, 0.6333, 0.4515], ["Ca", 0.5371, 0.237, 0.3373], ["Ca", 0.7054, 0.097, 0.5371], ["O", 0.3061, 0.7538, 0.0704], ["Ca", 0.0559, 0.435, 0.8928], ["Ca", 0.3063, 0.9851, 0.7987], ["Ca", 0.1438, 0.1966, 0.9441], ["O", 0.6185, 0.7941, 0.6942], ["O", 0.7936, 0.722, 0.8511], ["Ca", 0.2447, 0.0124, 0.4788], ["O", 0.5957, 0.5949, 0.943], ["Ca", 0.8307, 0.2975, 0.9535], ["O", 0.0015, 0.2692, 0.8832], ["Ca", 0.4237, 0.7953, 0.5919], ["O", 0.982, 0.5824, 0.9615], ["Ca", 0.1532, 0.6499, 0.0258], ["O", 0.4341, 0.461, 0.7393], ["O", 0.4113, 0.965, 0.5077], ["Ca", 0.9641, 0.1494, 0.7467], ["O", 0.1082, 0.7755, 0.8989], ["Ca", 0.8402, 0.654, 0.4049], ["O", 0.1629, 0.9928, 0.1807], ["B", 0.1344, 0.9399, 0.2733], ["O", 0.8903, 0.8004, 0.5279], ["O", 0.4876, 0.4866, 0.1712], ["O", 0.765, 0.2444, 0.4279], ["Ca", 0.9913, 0.498, 0.5563], ["B", 0.5127, 0.9665, 0.4612], ["O", 0.281, 0.5587, 0.6772], ["Ca", 0.3076, 0.3279, 0.4223], ["B", 0.2484, 0.1877, 0.638], ["O", 0.2137, 0.1698, 0.4013], ["O", 0.6761, 0.9556, 0.8978], ["Ca", 0.9451, 0.5265, 0.1415], ["O", 0.6523, 0.6024, 0.4134], ["O", 0.6692, 0.673, 0.1609], ["O", 0.4742, 0.9115, 0.7317], ["O", 0.208, 0.8887, 0.3365], ["O", 0.7921, 0.4493, 0.836], ["O", 0.8513, 0.1612, 0.0857], ["O", 0.1204, 0.2184, 0.1283], ["O", 0.6407, 0.9847, 0.6679], ["O", 0.132, 0.9092, 0.5838], ["O", 0.8018, 0.1879, 0.8125], ["Ca", 0.5294, 0.335, 0.0829], ["Ca", 0.77, 0.5692, 0.9774], ["O", 0.3319, 0.9212, 0.9752], ["Ca", 0.1965, 0.3916, 0.6809], ["Ca", 0.255, 0.1464, 0.2313], ["Ca", 0.6864, 0.4915, 0.2122], ["O", 0.4869, 0.3764, 0.4357], ["O", 0.8502, 0.6909, 0.104], ["O", 0.2243, 0.4872, 0.9953], ["Ca", 0.2815, 0.7346, 0.2563], ["Ca", 0.8906, 0.5875, 0.7747], ["O", 0.0554, 0.5057, 0.7254], ["O", 0.1417, 0.2173, 0.6411], ["O", 0.2481, 0.8243, 0.7089], ["O", 0.566, 0.8713, 0.4569], ["O", 0.9814, 0.7382, 0.6878], ["Ca", 0.7201, 0.4283, 0.4494], ["O", 0.4547, 0.6108, 0.6155], ["Ca", 0.0604, 0.814, 0.4502], ["Ca", 0.1001, 0.5244, 0.3186], ["B", 0.2089, 0.8333, 0.607], ["Ca", 0.4657, 0.0916, 0.6369], ["O", 0.0837, 0.3979, 0.189], ["O", 0.8511, 0.6268, 0.596], ["Ca", 0.9636, 0.806, 0.1961], ["O", 0.451, 0.7054, 0.2719], ["Ca", 0.9328, 0.7685, 0.9506], ["O", 0.444, 0.1101, 0.8285], ["Ca", 0.6201, 0.7612, 0.8842], ["B", 0.2708, 0.3969, 0.9543], ["Ca", 0.8189, 0.2813, 0.2196], ["B", 0.0674, 0.2889, 0.198], ["O", 0.2805, 0.0836, 0.646], ["O", 0.376, 0.2722, 0.2486], ["O", 0.5547, 0.0674, 0.437], ["O", 0.9631, 0.92, 0.0579], ["O", 0.1477, 0.0357, 0.8713], ["B", 0.7698, 0.7124, 0.1768], ["O", 0.9165, 0.9775, 0.7954], ["Ca", 0.1472, 0.6653, 0.7558], ["O", 0.5785, 0.3049, 0.9049], ["Ca", 0.6353, 0.1406, 0.8105], ["Ca", 0.7709, 0.3302, 0.6992], ["Ca", 0.5064, 0.9795, 0.939]]}, "structure_after_r2scan": {"lattice_angstrom": [[12.373, 0.186, -0.108], [0.186, 12.196, -0.105], [-0.108, -0.105, 12.664]], "sites_fractional": [["B", 0.3634, 0.8425, 0.0272], ["Ca", 0.9879, 0.0859, 0.1707], ["O", 0.9084, 0.3386, 0.515], ["O", 0.8669, 0.175, 0.6055], ["Ca", 0.795, 0.8565, 0.7227], ["B", 0.3939, 0.5447, 0.6645], ["O", 0.0149, 0.2588, 0.2666], ["Ca", 0.5937, 0.4657, 0.8443], ["Ca", 0.3052, 0.4259, 0.1595], ["O", 0.8017, 0.4399, 0.0899], ["O", 0.6764, 0.4378, 0.5998], ["O", 0.605, 0.2079, 0.6601], ["Ca", 0.6065, 0.7633, 0.3237], ["O", 0.3404, 0.2538, 0.648], ["B", 0.8523, 0.2423, 0.5198], ["O", 0.2794, 0.5227, 0.3255], ["B", 0.9107, 0.7198, 0.6022], ["O", 0.2322, 0.35, 0.8549], ["Ca", 0.5168, 0.3566, 0.5973], ["Ca", 0.8246, 0.0317, 0.9661], ["O", 0.0865, 0.6693, 0.1929], ["O", 0.1517, 0.415, 0.4878], ["Ca", 0.6449, 0.6141, 0.5838], ["O", 0.7961, 0.7743, 0.2695], ["O", 0.4718, 0.824, 0.0078], ["O", 0.247, 0.7717, 0.5258], ["O", 0.3547, 0.3442, 0.9988], ["Ca", 0.0725, 0.2492, 0.4557], ["Ca", 0.4166, 0.2774, 0.8334], ["Ca", 0.1395, 0.9275, 0.0063], ["Ca", 0.2358, 0.5891, 0.4953], ["Ca", 0.4702, 0.5328, 0.3425], ["O", 0.6606, 0.3401, 0.2641], ["O", 0.8745, 0.5023, 0.3062], ["O", 0.0199, 0.9487, 0.3077], ["B", 0.5776, 0.8857, 0.69], ["Ca", 0.0674, 0.9011, 0.7608], ["Ca", 0.4906, 0.657, 0.0927], ["O", 0.0487, 0.6368, 0.4526], ["Ca", 0.5455, 0.2311, 0.3377], ["Ca", 0.7054, 0.0894, 0.5502], ["O", 0.3012, 0.765, 0.0748], ["Ca", 0.0587, 0.4351, 0.8891], ["Ca", 0.3115, 0.9728, 0.8038], ["Ca", 0.157, 0.1984, 0.9432], ["O", 0.6195, 0.7793, 0.6879], ["O", 0.7858, 0.723, 0.8487], ["Ca", 0.2398, 0.0146, 0.4805], ["O", 0.5878, 0.6092, 0.9458], ["Ca", 0.8264, 0.3023, 0.9594], ["O", 0.0025, 0.269, 0.8949], ["Ca", 0.4274, 0.7936, 0.5645], ["O", 0.9781, 0.5865, 0.9559], ["Ca", 0.1509, 0.6572, 0.0253], ["O", 0.4476, 0.47, 0.7292], ["O", 0.4114, 0.9729, 0.4918], ["Ca", 0.9599, 0.1366, 0.7729], ["O", 0.108, 0.7789, 0.8995], ["Ca", 0.8439, 0.6556, 0.4027], ["O", 0.1584, 0.9858, 0.1844], ["B", 0.1279, 0.9422, 0.2779], ["O", 0.8857, 0.8029, 0.5346], ["O", 0.4844, 0.4908, 0.1658], ["O", 0.7751, 0.2214, 0.4432], ["Ca", 0.9938, 0.4947, 0.5547], ["B", 0.5164, 0.9692, 0.4566], ["O", 0.282, 0.5566, 0.6697], ["Ca", 0.3033, 0.3336, 0.4008], ["B", 0.255, 0.1784, 0.6424], ["O", 0.2226, 0.1691, 0.3863], ["O", 0.6564, 0.9674, 0.9288], ["Ca", 0.9487, 0.5367, 0.1306], ["O", 0.6604, 0.5956, 0.4], ["O", 0.6641, 0.6895, 0.1584], ["O", 0.4692, 0.9022, 0.7078], ["O", 0.2001, 0.8879, 0.3427], ["O", 0.7797, 0.4495, 0.8359], ["O", 0.8467, 0.1713, 0.0934], ["O", 0.1345, 0.2142, 0.1249], ["O", 0.6438, 0.9738, 0.6771], ["O", 0.1248, 0.9124, 0.5856], ["O", 0.7976, 0.1763, 0.8344], ["Ca", 0.5271, 0.3308, 0.0928], ["Ca", 0.7648, 0.5826, 0.9751], ["O", 0.3223, 0.9446, 0.9972], ["Ca", 0.2007, 0.3874, 0.6744], ["Ca", 0.2697, 0.1302, 0.2233], ["Ca", 0.6888, 0.5095, 0.2151], ["O", 0.4727, 0.3658, 0.4323], ["O", 0.8443, 0.706, 0.0987], ["O", 0.2285, 0.4965, 0.9833], ["Ca", 0.2734, 0.7337, 0.2569], ["Ca", 0.8846, 0.582, 0.774], ["O", 0.0545, 0.4993, 0.7236], ["O", 0.1501, 0.2134, 0.6238], ["O", 0.2371, 0.817, 0.7102], ["O", 0.5703, 0.8695, 0.4609], ["O", 0.9776, 0.7333, 0.69], ["Ca", 0.7375, 0.4112, 0.4326], ["O", 0.4465, 0.5988, 0.5844], ["Ca", 0.0531, 0.8211, 0.451], ["Ca", 0.0863, 0.5206, 0.3185], ["B", 0.2043, 0.8335, 0.608], ["Ca", 0.4638, 0.0844, 0.6414], ["O", 0.0999, 0.4034, 0.1728], ["O", 0.8513, 0.6225, 0.592], ["Ca", 0.9603, 0.8144, 0.1945], ["O", 0.4462, 0.7068, 0.281], ["Ca", 0.927, 0.7833, 0.9411], ["O", 0.4419, 0.0986, 0.8414], ["Ca", 0.6111, 0.7796, 0.8861], ["B", 0.2747, 0.4011, 0.9451], ["Ca", 0.8328, 0.3019, 0.2188], ["B", 0.0823, 0.2937, 0.1881], ["O", 0.2828, 0.07, 0.6525], ["O", 0.3977, 0.2569, 0.2219], ["O", 0.5642, 0.0671, 0.4344], ["O", 0.9598, 0.9284, 0.0608], ["O", 0.1408, 0.0387, 0.8632], ["B", 0.7666, 0.7257, 0.174], ["O", 0.9078, 0.953, 0.8174], ["Ca", 0.1484, 0.6592, 0.7591], ["O", 0.5775, 0.2999, 0.9187], ["Ca", 0.632, 0.1221, 0.8207], ["Ca", 0.7612, 0.3134, 0.7078], ["Ca", 0.4972, 0.0094, 0.987]]}, "run_times": ["r²SCAN and HSE06 on the channel's crystal in our DFT code (4 atoms): 11 s on 16 vCPUs (Intel Xeon).", "melt, quench and vibrations of the glass with PET-MAD, 6 runs (126 atoms): 1,220 to 2,320 s each on 4 vCPUs (AMD EPYC, Intel Xeon).", "r²SCAN relaxation of the glass in our DFT code, 6 runs (126 atoms): 156 to 1,029 s each on 16 vCPUs (AMD EPYC, Intel Xeon).", "levels of the glass in our DFT code, once with HSE06 and twice with dielectric-dependent PBE0, 6 runs (126 atoms): 625 to 845 s each on 16 vCPUs (Intel Xeon).", "melt and quench of the insulator on the channel with PET-MAD, 10 runs (303 atoms): 606 to 1,333 s each on 16 vCPUs (AMD EPYC, Intel Xeon).", "r²SCAN relaxation of the stack in our DFT code, 10 runs (393 atoms): 496 to 2,220 s each on 16 vCPUs (Intel Xeon)."]}